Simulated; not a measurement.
{"title": "The residual resistivity of RuAl (CsCl type) with Pd on sites of Ru, 2.8 for each 100 of all its sites, which is 6% of its Ru sites", "composition, at.%": {"Ru": 47.2, "Al": 50.0, "Pd": 2.8}, "the perfect crystal": "RuAl (CsCl type), Pm-3m (221)", "series": ["The residual resistivity of RuAl (CsCl type) with Pd on sites of Ru", "The residual resistivity of RuAl (CsCl type) with defects, about 3 for each 100 of all the crystal's sites", "The residual resistivity of aluminides with Pd on sites of the other element, about 3 for each 100 of all the crystal's sites"], "method": "The Kubo–Greenwood formula, summed by our own script on the levels and velocities of plane-wave PAW DFT in VASP 6.6.1, in r²SCAN, PBEsol and LDA, all on structures that PBEsol relaxed at 400 eV on 2×2×2 k-points. Each method has one self-consistent run on each cell, on 8 other inequivalent k-points, at 400 eV, with a Gaussian smearing of 0.1 eV and the PBE PAW datasets Al, Ru and Pd. These cells have no spin, since PBEsol, begun with parallel moments, had kept none over 0.15 μB by the end of its relaxation, though its iterations can lose weak ones. A periodic cell conducts perfectly by itself, so each one's conductivity, as a mean over directions, was summed with an added scattering rate η of 0.1 to 0.5 eV (a Lorentzian's half width), and fitted to 1/(ρ + aη) + cη. The result is the cells' mean ρ, and the extrapolation is our own. The atoms are at rest, so it leaves out phonons, as well as grain boundaries, surfaces, spin–orbit coupling and localisation beyond the cell.", "structures found by": "Three supercells of different shapes each had 106 Ru and 106 Al sites. In each, 6 random Ru atoms were replaced by Pd. Each cell was shaken and relaxed on the learned potential PET-MAD, and PBEsol then relaxed its atoms and its cell. The disorder is frozen in, and wasn't annealed. We didn't calculate whether the crystal would hold so much, or would hold it in this form, so a real film may instead have other defects, clusters or a second phase.", "our tests": "We compared about 680 of our results with about 3 defects for each 100 sites, in PBEsol, with the dilute limit by another method and program, which they needn't match exactly. In hosts with ample carriers, about 530 defects with no spin gave a median of 0.99 times that limit, with four fifths between 0.78 and 1.22 times, and all between 0.3 and 2.5. Another 70 weak scatterers, whose limit is under 5 µΩ·cm, gave 0.8 to 2.3 times, and 34 that were run with spin 0.2 to 1.9. In semimetals and other hosts with few carriers, 46 gave 0.1 to 3.3 times. That leaves out the cases that we call unresolved and ten whose guests lay in another place, and no larger amount was compared. The functionals share these errors, so their spread is no bound on them.", "lab check": "This method narrowly passed its lab check on crystals. r²SCAN (or PBEsol, for three with moments) was off by a factor of 1.32 on average, where our limit for passing is 1.35, against the measured residual resistivities of 21 crystals with 2 to 26% of vacancies or solutes. It gave 0.6 to 1.3 times the measured value, but 3.5 times for one nitride whose perfect crystal is unstable. It put in the right order all ten pairs that differ only in amount, and whose measured values differ by over 20%. None had interstitials or exchanged atoms, and none was of NiAl, TiN, Ru, Mo, Rh or Ir.", "results": {"r²SCAN": {"the residual resistivity, in µΩ·cm": 5.8, "the same from each cell alone, µΩ·cm": [5.7, 5.6, 6.1], "the same from η of 0.2 to 0.6 eV, µΩ·cm": 6.3, "the same for the perfect crystal, which should give zero, µΩ·cm": 0.2, "states at the Fermi level, per eV and atom": 0.73, "the perfect crystal's states there": 0.78}, "PBEsol": {"the residual resistivity, in µΩ·cm": 5.9, "the same from each cell alone, µΩ·cm": [6.0, 5.4, 6.3], "the same from η of 0.2 to 0.6 eV, µΩ·cm": 6.5, "the same for the perfect crystal, which should give zero, µΩ·cm": 0.2, "states at the Fermi level, per eV and atom": 0.76, "the perfect crystal's states there": 0.81}, "LDA": {"the residual resistivity, in µΩ·cm": 5.9, "the same from each cell alone, µΩ·cm": [6.0, 5.3, 6.3], "the same from η of 0.2 to 0.6 eV, µΩ·cm": 6.5, "the same for the perfect crystal, which should give zero, µΩ·cm": 0.2, "states at the Fermi level, per eV and atom": 0.76, "the perfect crystal's states there": 0.81}}, "the methods' range, as % of their mean": 2, "the resistivity over the number of defects for each 100 of all the sites, µΩ·cm": {"r²SCAN": 2.0, "PBEsol": 2.1, "LDA": 2.1}, "the relaxed cells, in PBEsol": {"density, g/cm³": 8.05, "the perfect crystal's density, g/cm³": 8.06, "swelling over the perfect crystal with as many sites, % by volume (unsure by 0.5 points or more)": 0.3, "the largest principal strain of any cell against the perfect crystal, at equal volumes, % (unsure by up to 2 points)": 0.1, "rms move of the atoms from their sites, Å": 0.03, "shortest and typical distance from an atom of the first element to the nearest of the second, Å": {"Pd–Pd": [2.95, 4.67], "Pd–Ru": [2.94, 2.94], "Pd–Al": [2.58, 2.61], "Ru–Ru": [2.94, 2.97], "Ru–Al": [2.53, 2.56], "Al–Al": [2.88, 2.94]}}, "the first cell": {"vectors, Å": [[-0.004, -11.914, 5.959], [2.975, -5.959, -11.926], [14.895, 2.986, 2.983]], "atoms, Å": [["Al", 4.44, -10.46, -7.48], ["Al", 4.47, -16.38, -4.48], ["Al", 4.43, -13.42, -4.44], ["Al", 4.47, -13.4, -1.49], ["Al", 4.41, -10.43, -4.42], ["Al", 4.48, -10.43, -1.5], ["Al", 4.44, -10.4, 1.45], ["Al", 4.44, -10.38, 4.5], ["Al", 4.46, -7.38, -7.46], ["Al", 4.43, -7.42, -4.44], ["Al", 4.48, -7.45, -1.5], ["Al", 4.47, -7.45, 1.49], ["Al", 4.5, -7.47, 4.43], ["Al", 4.47, -4.48, -7.45], ["Al", 4.46, -4.47, -4.47], ["Al", 4.47, -4.46, -1.49], ["Al", 4.46, -4.46, 1.5], ["Al", 7.5, -10.42, -7.52], ["Al", 4.43, -13.42, 1.46], ["Al", 4.45, -1.51, -1.45], ["Al", 4.43, -1.51, 1.46], ["Al", 7.41, -16.35, -4.51], ["Al", 7.48, -13.44, -4.43], ["Al", 7.44, -13.41, -1.49], ["Al", 7.5, -10.43, -4.41], ["Al", 7.44, -10.43, -1.5], ["Al", 7.47, -10.4, 1.45], ["Al", 7.47, -10.4, 4.5], ["Al", 7.44, -7.45, -7.46], ["Al", 7.48, -7.41, -4.45], ["Al", 7.44, -7.44, -1.5], ["Al", 7.45, -7.45, 1.48], ["Al", 7.43, -7.44, 4.47], ["Al", 10.41, -13.4, -4.47], ["Al", 7.41, -4.45, -7.42], ["Al", 7.45, -4.47, -4.47], ["Al", 7.44, -4.46, -1.5], ["Al", 7.44, -4.46, 1.49], ["Al", 10.4, -10.42, -7.45], ["Al", 7.47, -13.43, 1.46], ["Al", 7.47, -1.51, -1.46], ["Al", 7.48, -1.51, 1.45], ["Al", 10.44, -7.48, -7.43], ["Al", 7.48, -10.39, 7.42], ["Al", 10.43, -13.41, -1.49], ["Al", 10.41, -10.43, -4.47], ["Al", 10.42, -10.42, -1.5], ["Al", 10.41, -10.42, 1.49], ["Al", 10.42, -10.42, 4.47], ["Al", 10.42, -7.44, -4.48], ["Al", 10.43, -7.44, -1.5], ["Al", 10.42, -7.45, 1.5], ["Al", 10.43, -7.44, 4.47], ["Al", 13.4, -13.39, -4.48], ["Al", 10.46, -4.45, -7.42], ["Al", 10.43, -4.47, -4.48], ["Al", 10.44, -4.46, -1.5], ["Al", 10.42, -4.47, 1.49], ["Al", 10.42, -4.46, 4.47], ["Al", 10.42, -1.48, -4.46], ["Al", 10.43, -1.48, -1.5], ["Al", 10.42, -1.48, 1.5], ["Al", 13.4, -7.45, -7.45], ["Al", 10.42, 1.5, 1.5], ["Al", 13.4, -13.4, -1.49], ["Al", 13.4, -10.42, -4.47], ["Al", 13.4, -10.42, -1.49], ["Al", 13.4, -10.43, 1.49], ["Al", 13.4, -10.43, 4.47], ["Al", 13.41, -7.44, -4.47], ["Al", 13.41, -7.44, -1.5], ["Al", 13.41, -7.45, 1.49], ["Al", 13.4, -7.45, 4.47], ["Al", 13.4, -7.44, 7.45], ["Al", 13.4, -4.47, -7.45], ["Al", 13.39, -4.5, -4.5], ["Al", 13.38, -4.49, -1.46], ["Al", 13.41, -4.46, 1.48], ["Al", 13.4, -4.46, 4.47], ["Al", 16.38, -10.41, -4.47], ["Al", 13.38, -1.45, -4.49], ["Al", 13.37, -1.45, -1.46], ["Al", 13.41, -1.48, 1.49], ["Al", 13.37, -1.51, 4.44], ["Al", 13.41, 1.5, 1.5], ["Al", 16.34, -4.43, -7.48], ["Al", 16.37, -13.4, -1.49], ["Al", 16.38, -10.42, -1.49], ["Al", 16.37, -10.43, 1.5], ["Al", 1.48, -13.41, 1.49], ["Al", 16.36, -7.47, -4.44], ["Al", 16.39, -7.44, -1.5], ["Al", 1.48, -10.43, -1.49], ["Al", 1.49, -10.43, 1.49], ["Al", 1.49, -10.42, 4.46], ["Al", 16.38, -4.46, -4.47], ["Al", 16.41, -4.49, -1.47], ["Al", 1.47, -7.44, -1.5], ["Al", 1.48, -7.44, 1.49], ["Al", 4.42, -13.42, -7.5], ["Al", 16.4, -1.47, -4.5], ["Al", 1.51, -4.44, -4.44], ["Al", 1.47, -4.47, -1.48], ["Al", 1.52, -4.51, 1.47], ["Al", 1.49, -1.48, -1.48], ["Al", 4.5, -7.41, -10.46], ["Ru", 14.87, -2.96, 5.94], ["Ru", 17.86, -14.88, -2.99], ["Ru", 2.97, -14.9, -5.97], ["Ru", 2.97, -14.9, -2.98], ["Ru", 2.99, -11.92, -5.96], ["Ru", 2.96, -11.93, -2.96], ["Ru", 2.97, -11.92, 0.0], ["Ru", 2.99, -11.91, 2.98], ["Ru", 3.01, -8.94, -5.99], ["Ru", 2.97, -8.94, -2.96], ["Ru", 2.96, -8.93, -0.02], ["Ru", 2.97, -8.93, 2.97], ["Ru", 2.97, -5.97, -8.96], ["Ru", 2.95, -5.95, -5.96], ["Ru", 2.96, -5.94, -2.96], ["Ru", 2.99, -5.97, -0.01], ["Ru", 2.98, -5.96, 3.0], ["Ru", 2.97, -2.99, -5.97], ["Ru", 2.99, -2.97, -2.96], ["Ru", 2.96, -2.99, 0.0], ["Ru", 2.99, 0.02, -0.01], ["Ru", 5.93, -14.85, -5.97], ["Ru", 5.95, -14.9, -2.98], ["Ru", 5.95, -11.92, -3.0], ["Ru", 5.95, -11.92, 0.02], ["Ru", 5.93, -8.94, -8.92], ["Ru", 5.95, -8.93, -3.01], ["Ru", 5.96, -8.93, -0.01], ["Ru", 5.97, -8.96, 2.96], ["Ru", 5.96, -8.93, 5.96], ["Ru", 5.98, -5.95, -8.95], ["Ru", 5.96, -5.97, -5.95], ["Ru", 5.96, -5.95, -2.98], ["Ru", 5.96, -5.95, 0.0], ["Ru", 5.97, -5.96, 2.96], ["Ru", 5.94, -2.98, -5.95], ["Ru", 5.96, -2.96, -2.98], ["Ru", 5.96, -2.98, 0.0], ["Ru", 5.96, -2.95, 2.97], ["Ru", 5.96, 0.0, 0.0], ["Ru", 8.94, -14.92, -2.97], ["Ru", 8.91, -11.92, -5.96], ["Ru", 8.94, -11.93, -2.97], ["Ru", 8.93, -11.91, -0.01], ["Ru", 8.91, -11.91, 2.98], ["Ru", 8.91, -8.94, -5.96], ["Ru", 8.95, -8.92, -2.97], ["Ru", 8.94, -8.92, -0.02], ["Ru", 8.93, -8.93, 2.98], ["Ru", 8.95, -8.91, 5.96], ["Ru", 8.94, -5.95, -5.98], ["Ru", 8.95, -5.94, -2.97], ["Ru", 8.93, -5.95, -0.01], ["Ru", 8.93, -5.95, 2.98], ["Ru", 8.95, -2.98, -5.97], ["Ru", 8.94, -2.98, -2.98], ["Ru", 8.96, -2.99, 0.0], ["Ru", 8.93, -2.98, 2.98], ["Ru", 8.94, 0.0, 0.0], ["Ru", 11.91, -14.89, -2.98], ["Ru", 11.9, -11.91, -5.96], ["Ru", 11.91, -11.91, -2.98], ["Ru", 11.9, -11.9, -0.01], ["Ru", 11.9, -11.91, 2.98], ["Ru", 11.92, -8.94, -5.95], ["Ru", 11.91, -8.93, -2.99], ["Ru", 11.91, -8.93, 0.0], ["Ru", 11.91, -8.93, 2.98], ["Ru", 11.91, -8.93, 5.96], ["Ru", 11.89, -5.96, -8.94], ["Ru", 11.91, -5.97, -5.97], ["Ru", 11.92, -5.96, -2.98], ["Ru", 11.91, -5.97, 0.01], ["Ru", 11.91, -5.95, 2.98], ["Ru", 11.91, -5.95, 5.96], ["Ru", 11.93, -2.96, -5.95], ["Ru", 11.94, -2.97, -2.98], ["Ru", 11.91, -2.97, 0.01], ["Ru", 11.9, -2.99, 2.97], ["Ru", 11.9, 0.02, 0.01], ["Ru", 11.91, 0.01, 2.98], ["Ru", 14.88, -14.87, -3.0], ["Ru", 14.89, -11.91, -2.98], ["Ru", 14.89, -11.91, -0.01], ["Ru", 14.88, -11.93, 2.99], ["Ru", 14.88, -8.93, -5.96], ["Ru", 14.88, -8.94, -2.97], ["Ru", 14.89, -8.93, 0.0], ["Ru", 14.89, -8.93, 2.98], ["Ru", 14.89, -8.93, 5.96], ["Ru", 14.91, -5.96, -5.96], ["Ru", 14.9, -5.93, -2.98], ["Ru", 14.89, -5.96, 0.0], ["Ru", 14.89, -5.96, 2.98], ["Ru", 14.88, -5.96, 5.95], ["Ru", 14.89, -2.97, -5.95], ["Ru", 14.89, -2.97, -0.02], ["Ru", 14.89, -2.98, 2.98], ["Ru", 14.89, 0.01, 0.01], ["Ru", 14.89, 0.01, 3.0], ["Pd", 2.97, -8.94, -8.96], ["Pd", 5.96, -11.91, -5.95], ["Pd", 5.95, -11.91, 2.98], ["Pd", 5.95, -8.96, -5.95], ["Pd", 8.94, -5.95, -8.96], ["Pd", 14.88, -2.97, -2.97]]}, "run_times": ["relaxations with the learned potential PET-MAD, and not DFT, 4 runs (212 atoms): 21 to 30 s each on 4 vCPUs (AMD EPYC).", "PBEsol test for moments, in VASP, 3 runs (212 atoms): 1,091 to 1,851 s each on 32 vCPUs (AMD EPYC).", "PBEsol relaxation, in VASP, 4 runs (212 atoms): 563 to 1,188 s each on 32 vCPUs (AMD EPYC).", "r²SCAN single point with optical matrix elements, in VASP, 6 runs (212 atoms): 1,900 to 3,150 s each on 32 vCPUs (AMD EPYC, Intel Xeon).", "PBEsol single point with optical matrix elements, in VASP, 6 runs (212 atoms): 965 to 2,363 s each on 32 vCPUs (AMD EPYC, Intel Xeon).", "LDA single point with optical matrix elements, in VASP, 6 runs (212 atoms): 1,699 to 2,641 s each on 32 vCPUs (AMD EPYC)."]}